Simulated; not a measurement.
{"formula": "PrAuSb2", "space_group": "P4/nmm", "property": "core-level shift in X-ray photoemission", "of": {"line": "Sb 3d", "reference": "antimony, in space group 166"}, "method": {"name": "r²SCAN without spin–orbit coupling, with a core electron lifted to the Fermi level on one atom in a supercell of 64 atoms, and the valence electrons relaxed (ΔSCF). Our own script subtracts the reference crystal's result", "program": "VASP 6.6.1", "known_error": "In our tests on 43 lines of metals it missed the measured shifts by 0.3 eV on average, and Pd's and Pt's in intermetallics were about 0.6 too high."}, "notes": ["The sites of Sb are numbered as the structure lists them, and a value without a site is the mean over its atoms.", "A positive shift is a higher binding energy than the reference's. The initial-state part is from the level's depth in the ground state, and the screening part is positive where the hole is screened less well than in the reference. Satellites, vibrations and surfaces are left out.", "The level's depth is from the crystal's own cell, and the screening part from two runs of the supercell with the same settings, with the hole and without. There the hole's atom is a species of its own, and the others may have softer PAW files.", "The reference was calculated at its measured structure.", "The remaining notes are on the crystal's structure and ground state.", "Pr is calculated as trivalent, with its 4f electrons held in the core, so their moment and levels are left out. Its PAW file is pslibrary's, regenerated with an added f projector that was set by agreement with VASP.", "The ground state's values with spin–orbit coupling are our DFT code's without it, plus the changes that VASP finds in r²SCAN, since our DFT code can't add it with our PAW files that hold 4f electrons in the core."], "values": {"binding_energy_from_the_fermi_level_eV": 527.49, "binding_energy_shift_eV": -0.71, "initial_state_part_eV": -0.75, "screening_part_eV": 0.04, "binding_energy_from_the_fermi_level_by_site_eV": {"Sb1": 527.35, "Sb2": 527.62}, "binding_energy_shift_by_site_eV": {"Sb1": -0.85, "Sb2": -0.58}, "initial_state_part_by_site_eV": {"Sb1": -0.78, "Sb2": -0.72}, "screening_part_by_site_eV": {"Sb1": -0.07, "Sb2": 0.14}, "counted_from": "the Fermi level", "reference_counted_from": "the Fermi level"}, "structure": {"origin_choice": 2, "cell": {"a": 4.403, "c": 10.494}, "sites": [["Pr", "2c", 0.25, 0.25, 0.2564], ["Au", "2a", 0.75, 0.25, 0], ["Sb", "2b", 0.75, 0.25, 0.5], ["Sb", "2c", 0.25, 0.25, 0.8286]], "relaxed_in": "r²SCAN+rVV10", "starting_structure": "a calculated one from the Materials Project"}, "ground_state": {"method": "r²SCAN+rVV10", "program": "our DFT code", "energy_above_hull_meV_per_atom": 31, "magnetic_order_without_4f_moments": "none"}, "run_times": {"this_property": ["VASP, r²SCAN ground state with its core levels, 2 runs: 48 s (2 atoms, 3,584 k-points) and 3.1 min (8 atoms, 432 k-points) on 16 vCPUs (AMD EPYC).", "VASP, r²SCAN ΔSCF core-level binding energy from a ground state and a core-hole run, 3 runs: from 2.2 min (32 atoms, 3×3×3 k-mesh) to 16 min (64 atoms, 16 k-points) on 16 vCPUs, summing to 35 min.", "Together these used 10 vCPU-hours.", "Its runs, timed or not, include those on its reference."]}}